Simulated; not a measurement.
{"formula": "Ca2PtGaO6", "space_group": "P2_1/c", "property": "lattice thermal conductivity", "of": {"temperature_K": 600}, "method": {"name": "the phonons' Boltzmann equation with three-phonon, four-phonon and isotope scattering but none by electrons, and wave-like tunnelling between branches, on forces from r²SCAN", "program": "The DFT code, phono3py 4.13 and FourPhonon 1.3, with our own scripts for the force constants", "known_error": "In our test on six metals, against the lattice's part in published calculations that have the electrons' scattering, three came within 15% and three were about 2 to 4 times too high, and four carbides and nitrides that we checked for their high values were 4 to 9 times too high."}, "notes": ["The crystal is taken as perfectly ordered, and any mixing of its elements on one kind of site, as in a solid solution, would usually lower the conductivity, and greatly if their masses differ widely.", "The conductivity is a mean over directions, for the perfect lattice as it is at 0 K, whether or not that survives to this temperature.", "The force constants were fitted to the forces in 70 randomly displaced supercells, without the long-range forces of Born charges, which need a gap.", "In r²SCAN the crystal has no gap, or one of under 0.1 eV. Heat that electrons carry, which is most of a good metal's, is left out, and so is their scattering of phonons. In our test, InAs, InSb and black phosphorus, whose calculated gaps are under 0.1 eV, came within 13% of their measured conductivities. Cu, TiC and θ-TaN came within 15% of the lattice's part in published calculations that have that scattering, but W was 4 times as high. Al was about 2 to 3.5 times as high as published even without it. TiN, HfN, TaC and NbC, which were checked for their high values, were 4 to 9 times as high as published lattice parts.", "The strongest bonds set the cubic forces' share, which says little of a loosely held atom.", "The carriers' medians are weighted by the heat that each mode carries, and that of the free path needn't be the product of the other two. These medians follow whichever modes still carry the heat, so more scattering can raise them.", "Branches are counted from the lowest at each wavevector.", "The phonons' mesh has 315 wavevectors, and a listed mode's share of the heat is that of all its equivalent wavevectors together. The modes nearest Γ also stand for the longer waves that the mesh misses, so their shares, and those of the lowest frequencies, depend on the mesh.", "Tunnelling between branches is in the conductivity, and is left out of the shares of the heat and of the medians.", "The heat capacity and the diffusivity too are the vibrations' alone.", "The supercells' electrons are smeared by 0.2 eV, which weakens any anomaly that comes from the Fermi surface.", "Wavevectors q are in the reciprocal axes of the conventional cell.", "The values leave out spin–orbit coupling."], "caution": "Some of these results are doubtful; see the notes after them.", "values": {"conductivity_W_per_m_K": 3.2, "conductivity_by_axis_W_per_m_K": {"a": 3.1, "b": 3.1, "c": 3.4}, "principal_conductivities_W_per_m_K": [3.1, 3.1, 3.5], "isotopically_pure_conductivity_W_per_m_K": 3.2, "conductivity_in_100_nm_grains_W_per_m_K": 2.7, "conductivity_by_axis_within_one_100_nm_grain_W_per_m_K": {"a": 2.5, "b": 2.6, "c": 2.7}, "frequency_below_which_heat_is_carried_in_100_nm_grains_cm-1": {"50%": 82, "90%": 198}, "percent_of_heat_by_the_lowest_three_branches_in_100_nm_grains": 67, "lattice_thermal_diffusivity_mm2_per_s": 0.93, "isochoric_heat_capacity_MJ_per_m3_K": 3.46, "heat_carriers": {"median_free_path_nm": 17, "median_speed_km_per_s": 3.3, "median_lifetime_ps": 4.1, "percent_of_heat_capacity_that_carries_half_the_heat": 0.56}, "frequency_below_which_heat_is_carried_cm-1": {"50%": 76, "90%": 180}, "percent_of_heat_by_frequency_cm-1": {"0 to 50": 21, "50 to 75": 28, "75 to 100": 23, "100 to 125": 10, "125 to 150": 5, "150 to 175": 3, "175 to 200": 3, "200 to 225": 2, "225 to 250": 1, "over 250": 5}, "percent_of_heat_by_branch": {"1": 20, "2": 25, "3": 28, "4": 5, "5": 5, "6": 2, "7 to 60": 15}, "modes_that_carry_the_most_heat": [{"branch": 3, "at": "q = (1/9, 0, −1/5)", "equivalent_wavevectors": 2, "frequency_cm-1": 51, "speed_km_per_s": 6.2, "lifetime_ps": 15, "percent_of_heat": 4.3}, {"branch": 3, "at": "q = (0, 1/7, 1/5)", "equivalent_wavevectors": 4, "frequency_cm-1": 82, "speed_km_per_s": 6.2, "lifetime_ps": 6.9, "percent_of_heat": 3.8}, {"branch": 3, "at": "q = (1/9, 0, 0)", "equivalent_wavevectors": 2, "frequency_cm-1": 54, "speed_km_per_s": 6.2, "lifetime_ps": 12, "percent_of_heat": 3.6}, {"branch": 3, "at": "q = (0, 1/7, 0)", "equivalent_wavevectors": 2, "frequency_cm-1": 55, "speed_km_per_s": 6.2, "lifetime_ps": 10, "percent_of_heat": 3.5}, {"branch": 3, "at": "q = (1/9, 1/7, −1/5)", "equivalent_wavevectors": 4, "frequency_cm-1": 76, "speed_km_per_s": 6.2, "lifetime_ps": 4.7, "percent_of_heat": 2.5}, {"branch": 3, "at": "q = (0, 0, 1/5)", "equivalent_wavevectors": 2, "frequency_cm-1": 57, "speed_km_per_s": 6.4, "lifetime_ps": 7.3, "percent_of_heat": 2.4}, {"branch": 3, "at": "q = (1/9, 1/7, 0)", "equivalent_wavevectors": 4, "frequency_cm-1": 77, "speed_km_per_s": 6.0, "lifetime_ps": 4.4, "percent_of_heat": 2.2}, {"branch": 2, "at": "q = (0, 1/7, 0)", "equivalent_wavevectors": 2, "frequency_cm-1": 33, "speed_km_per_s": 3.8, "lifetime_ps": 17, "percent_of_heat": 2.2}], "heat_capacity_weighted_anharmonic_linewidth_percent_of_frequency": 4.6, "cubic_forces_at_classical_thermal_displacements_percent_of_harmonic": 23, "four_phonon_percent_of_heat_carrying_phonons_scattering": 12, "tunnelling_percent_of_conductivity": 19}, "structure": {"cell": {"a": 5.36, "b": 5.5, "c": 9.304, "beta": 125.08}, "sites": [["Ca", "4e", 0.2364, 0.056, 0.75], ["Pt", "2a", 0, 0, 0], ["Ga", "2d", 0.5, 0, 0.5], ["O", "4e", 0.1525, 0.2015, 0.4531], ["O", "4e", 0.2526, 0.7041, 0.4517], ["O", "4e", 0.3439, 0.025, 0.2515]], "relaxed_in": "r²SCAN", "starting_structure": "a calculated one from the Alexandria database"}, "ground_state": {"method": "r²SCAN", "program": "dft", "energy_above_hull_meV_per_atom": 49, "magnetic_order": "none"}, "notes_on_the_results": {"notes": ["The direction of the lowest principal value lies along a.", "The conductivity would be 13% higher without four-phonon scattering, and unchanged in the relaxation-time approximation.", "Our own correction for the longest sound waves, which phono3py's mesh samples poorly, gives 14% of the conductivity.", "The grains' walls are taken to scatter every phonon. The conductivity in grains includes 0.62 W/(m K) of tunnelling, which was calculated again with the walls' scattering added to the modes' widths. The values by axis within one grain include tunnelling.", "Tunnelling isn't calculated again for the mean values without four-phonon scattering and with one isotope of each element, but is held at 0.62 W/(m K).", "By the fitted force constants, the lowest optical mode at Γ is 105 cm⁻¹, moving the atoms mostly along a, with 56% of its kinetic energy on Pt, 19% on O and 15% on Ca; and the lowest mode of the waves that double the cell, at q = (0, 0, 1/2), is 72 cm⁻¹, moving the atoms mostly along a, with 46% of its kinetic energy on Pt, 21% on O, 17% on Ca and 16% on Ga. A mode can be low because its atoms are heavy, so these shares needn't show which atom is held most loosely.", "At 600 K its phonons are strongly damped. Heat then also shifts their frequencies, which is left out, and can change the value by a third or more.", "A separate calculation of its harmonic spectrum, by frozen waves, found no imaginary mode at its own wavevectors."]}, "run_times": {"this_property": ["Drawing of randomly displaced supercells: 2 s on 4 vCPUs (AMD EPYC).", "r²SCAN single point, 74 runs: from 14 s (60 atoms, 30 k-points) to 2.6 min (80 atoms, 24 k-points) on 16 vCPUs, summing to 56 min.", "phono3py and FourPhonon, phonon Boltzmann transport with three-phonon scattering and randomly sampled four-phonon processes, after a fit of force constants to given forces (20 atoms, 315 three-phonon q-points): 5.5 min on 16 vCPUs (AMD EPYC).", "Together these used 17 vCPU-hours."]}}